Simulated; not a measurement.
{"formula": "KCN", "space_group": "Pmmn", "property": "relaxed structure and ground state", "method": {"name": "r²SCAN", "program": "ABINIT 10.8.3", "in_general": "The crystal is relaxed with density functional theory in ABINIT, a plane-wave PAW code, using r²SCAN, a meta-GGA functional, with spin. DFT starts from a learned potential's guess (PET-MAD or PET-OMat) where that lies near the starting structure, and from the starting structure too where the guess goes far. A few collinear magnetic orders are tried wherever a moment survives, and the relaxation keeps the starting symmetry unless such an order lowers it. All this is at 0 K, for perfectly ordered crystals, without zero-point energy, spin–orbit coupling, a Hubbard U or long-range dispersion forces. ABINIT's PAW files are the JTH set, which was made with PBE.", "caveats": ["With this program's PAW files, the formation energies of some oxides, nitrides and fluorides lay 0.04 to 0.07 eV per atom from another program's in tests.", "At room temperature it is cubic, with its CN ions oriented at random. This is the ordered orthorhombic form that it takes when cold."]}, "values": {"volume_Å3_per_atom": 22.98, "density_g_per_cm3": 1.57, "formation_energy_eV_per_atom": -0.379, "band_gap_eV": 5.72, "least_direct_gap_eV": 5.92, "magnetic_order": "none"}, "structure": {"origin_choice": 2, "cell": {"a": 4.232, "b": 6.142, "c": 5.303}, "sites": [["K", "2a", 0.25, 0.25, 0.2351], ["C", "2b", 0.25, 0.75, 0.3451], ["N", "2b", 0.25, 0.75, 0.1244]], "relaxed_in": "r²SCAN", "starting_structure": "a calculated one from the Materials Cloud three-dimensional crystals database, as copied in the data set Massive Atomic Diversity", "before_relaxation": {"space_group": "Pmmn", "origin_choice": 2, "cell": {"a": 4.145, "b": 6.061, "c": 5.267}, "sites": [["K", "2a", 0.25, 0.25, 0.2275], ["C", "2b", 0.25, 0.75, 0.3602], ["N", "2b", 0.25, 0.75, 0.1366]]}}, "notes_on_the_results": {"notes": ["Relaxed KCN: space group Pmmn, 6 atoms in the primitive cell, 22.98 Å³ per atom, 1.57 g/cm³", "Neighbours: K has 4 N (2 at 2.85 and 2 at 3.13 Å) and 4 C (2 at 3.07 and 2 at 3.13 Å) [2 more C at 3.73 Å]. C has 1 N at 1.17 Å and 4 K (2 at 3.07 and 2 at 3.13 Å). N has 1 C at 1.17 Å and 4 K (2 at 2.85 and 2 at 3.13 Å).", "Formation energy: −0.379 eV per atom, from bcc K (space group Im-3m), graphite (space group P6_3/mmc) and N₂ molecules.", "Magnetism: no moments survive from a start with parallel spins.", "Band gap (r²SCAN): 5.72 eV, indirect, from the zone-boundary point k = (0, 0, 0.5) to Γ. The least direct gap is 5.92 eV, at a point near k = (0, 0, 0.3). Here k is in the reciprocal axes of the conventional cell."]}, "run_times": {"this_calculation": ["ABINIT, r²SCAN single point, 2 runs (6 atoms): 65 s (36 k-points, spin-polarised, light settings) and 77 s (144 k-points) on 16 vCPUs (AMD EPYC).", "The learned potential PET-OMat, finite-difference Hessian to precondition DFT's relaxation (6 atoms): 10 s on 4 vCPUs (AMD EPYC).", "ABINIT, r²SCAN relaxation (6 atoms, 36 k-points, 13 steps): 10 min on 16 vCPUs (AMD EPYC).", "ABINIT, r²SCAN single point with band energies (6 atoms, 72 k-points, bands at 142 k-points): 2.0 min on 16 vCPUs (AMD EPYC).", "Together these used 3.8 vCPU-hours."]}}